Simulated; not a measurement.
{"formula": "BaSrCu2Se2F2", "space_group": "P4mm", "property": "point defect", "of": {"defect": "Li on Sr's site"}, "method": {"name": "HSE06 supercell at one k-point, with the atoms held where r²SCAN left them after a search in PBEsol, and corrected for its size", "program": "VASP 6.6.1, with our DFT code for the band gap and the permittivities, and pydefect 0.10.1 for the correction"}, "notes": ["Charges from +1 to −1 were calculated, in a supercell of 64 atoms whose images lie 11.7 Å apart. There, at one mean-value k-point, away from Γ, VASP relaxed seven defect structures with PBEsol, and then, with r²SCAN, the best at each charge that the defect held. A relaxation stops, often at its first step in the second functional, once it is predicted to gain under 4 meV more in the first or 8 meV in the second, and that gain is counted. One that runs out of steps may have up to 50 meV left. The size correction (after Kumagai and Oba) uses a static permittivity of 11.9 to 13.1 by axis.", "Only the nearest neighbours are listed, so longer bonds may be left out.", "The remaining notes are on the crystal's structure and ground state.", "r²SCAN puts Cu's and Ag's filled d levels too high, so such a compound's gap is typically 0.6 to 1.1 eV too narrow, and can close."], "caution": "Some of these results are doubtful; see the notes after them.", "values": {"host_band_gap_eV": 2.53, "stable_charges": [0, -1], "transition_levels": [{"charges": "0/-1", "above_valence_band_eV": 0.1, "below_conduction_band_eV": 2.43, "kind": "shallow acceptor"}]}, "structure": {"cell": {"a": 4.134, "c": 9.022}, "sites": [["Ba", "1a", 0, 0, 0], ["Sr", "1b", 0.5, 0.5, 0.3323], ["Cu", "2c", 0.5, 0, 0.659], ["Se", "1a", 0, 0, 0.501], ["Se", "1b", 0.5, 0.5, 0.8199], ["F", "2c", 0.5, 0, 0.1803]], "relaxed_in": "r²SCAN", "starting_structure": "a calculated one from the Open Quantum Materials Database"}, "ground_state": {"method": "r²SCAN", "program": "our DFT code", "energy_above_hull_meV_per_atom": 6, "magnetic_order": "none"}, "notes_on_the_results": {"notes": ["VASP then ran HSE06 on two of the defect's structures and on the perfect cell, with the atoms held. Those are the states that were stable in r²SCAN or might become so, and the hybrid hasn't tested any other charge. The valence-band top is the perfect cell's highest level, moved by r²SCAN's step from its k-point to the true top, and the gap of 2.5 eV is HSE06's by our DFT code.", "As the Fermi level rises through the gap, the defect's charge goes from 0 to −1. (0/−1) is shallow: no deeper state of its hole was found, and a hydrogen-like model with a calculated band mass of 1.2 free-electron masses binds it by roughly 0.1 eV. No positive state was found to be stable in the gap.", "Counting from the valence-band top, the study from r²SCAN's energies, in the same gap, has (0/−1) shallow, about 0.1 eV from the valence-band top by a hydrogen-like model.", "At a charge of −1, it has 4 F at 2.01 to 2.04 Å, where Sr had 4 F at 2.48 Å and 4 Se at 3.30 Å (of which 4 Se are now 3.85 Å away), and lies 1.0 Å off the site.", "In HSE06 some of the charge is in a band at a charge of 0, so that state is left out.", "These further numbers aren't settled. A state at a charge of 0 isn't counted, since some of the charge is in a band. If it is counted, then by HSE06's own states, at 0 and −1, (0/−1) lies 0.20 eV above the valence-band top. The energy of so spread a hole depends on the cell. At its one k-point, the perfect crystal's highest filled level lies 0.06 eV below the valence-band top, and the hole gains up to 0.11 eV by exchange with itself.", "A shallow level's depth isn't the hybrid's own, since the model takes its mass and permittivity from the study in r²SCAN. HSE06 often makes so wide a gap too narrow, by a few tenths of an eV or, in the widest, by over 2 eV, so levels may lie further from one edge or both than is given, and one just inside the true gap may be missed."], "on_the_method": {"known_error": "Only two deep acceptors' levels were checked, which were 0.06 and 0.13 eV deeper than measured."}}, "run_times": {"this_property": ["Our DFT code, r²SCAN single point (8 atoms, 64 k-points): 7 s on 4 vCPUs (Intel Xeon).", "Our DFT code, HSE06 single point (8 atoms, 64 k-points): 15 s on 16 vCPUs (AMD EPYC).", "Our DFT code, r²SCAN single point with band energies (8 atoms, 128 k-points, bands at 4 k-points): 12 s on 4 vCPUs (Intel Xeon).", "Our DFT code, r²SCAN DFPT Γ-point phonons, permittivity and Born charges with their ground state (8 atoms, 100 k-points, further k-points of its own for the field's response): 36 s on 16 vCPUs (AMD EPYC).", "pydefect, finite-size charge corrections, 7 runs: 1 to 3 s each on 4 vCPUs, summing to 12 s.", "Its runs, timed or not, include those on the perfect crystal, and the semilocal search for the defect's structures."]}}